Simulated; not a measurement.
{"formula": "Y2GeTaN5", "space_group": "Cmc2_1", "property": "Seebeck coefficient against doping and temperature", "of": {"carriers": "electrons"}, "method": {"name": "Boltzmann equation at a constant relaxation time, on r²SCAN's bands with spin–orbit coupling", "program": "The DFT code and BoltzTraP2 26.3.1", "known_error": "In our tests on 18 doped crystals with gaps under 1 eV in r²SCAN, it missed 76 measured coefficients by 24 μV/K in the median, and nine in ten by under 100. Our checks add no k-points between the lines that a note describes, so a value can occasionally be off by several times what they show, above all where many bands cross near an edge, as in a supercell."}, "notes": ["The undoped values hang on the gap, and the coefficient above all on the assumption that electrons and holes have the same relaxation time. At 300 K they hold only for a perfect crystal, since a real one's defects can outnumber so few carriers.", "Each mass is that of one parabolic band with as many electrons and the same conductivity or Seebeck coefficient. Those are of the electrons alone, and count the undoped crystal's own among them.", "The values without an axis are for grains of all orientations side by side.", "While one sign of carrier conducts, the coefficient depends on how the relaxation time changes with energy, and not on its length. The second set of values has scattering in proportion to the density of states, which in doped crystals missed measurements by more, nearly always falling short, and sometimes had the wrong sign.", "The highest power factor is sought among the dopings of 10¹⁷ to 10²¹ per cm³ that give the coefficient the carriers' own sign, and leave the Fermi level within 0.5 eV of the gap.", "Doping only moves the Fermi level in the static crystal's bands, which is crude at 10²¹ per cm³. Phonon drag and polarons are left out, and whether the crystal can be so doped or so heated isn't calculated."], "caution": "Some of these results are doubtful; see the notes after them.", "structure": {"cell": {"a": 3.16, "b": 13.604, "c": 10.119}, "sites": [["Y", "4a", 0, 0.1177, 0], ["Y", "4a", 0, 0.1297, 0.4322], ["Ge", "4a", 0, 0.4918, 0.2387], ["Ta", "4a", 0, 0.2249, 0.7072], ["N", "4a", 0, 0.0587, 0.6672], ["N", "4a", 0, 0.2854, 0.0694], ["N", "4a", 0, 0.2959, 0.342], ["N", "4a", 0, 0.3705, 0.7017], ["N", "4a", 0, 0.4998, 0.4209]], "relaxed_in": "r²SCAN", "starting_structure": "a calculated one from the Alexandria database"}, "values": {"net_doping_per_cm3": [1e+18, 1e+19, 1e+20, 1e+21], "seebeck_coefficient_microvolt_per_K": {"300 K": [-411, -220, -75, null], "600 K": [-497, -310, -137, null], "900 K": [-287, -352, -183, null]}, "seebeck_coefficient_with_scattering_by_density_of_states_microvolt_per_K": {"300 K": [-362, -174, -42, null], "600 K": [-445, -255, -87, null], "900 K": [-359, -300, -126, null]}, "seebeck_coefficient_by_axis_microvolt_per_K": {"a": {"300 K": [-410, -219, -74, null], "600 K": [-500, -310, -137, null], "900 K": [-376, -358, -184, null]}, "b": {"300 K": [null, null, -68, null], "600 K": [-479, -297, -117, null], "900 K": [null, -311, -150, null]}, "c": {"300 K": [null, -224, -80, null], "600 K": [-496, -319, -147, null], "900 K": [-157, -354, -198, null]}}, "conductivity_over_relaxation_time_1e18_per_ohm_m_s": {"300 K": [0.068, 0.67, 6.1, null], "600 K": [0.064, 0.62, 5.8, null], "900 K": [0.17, 0.6, 5.5, null]}, "conductivity_over_relaxation_time_by_axis_1e18_per_ohm_m_s": {"a": {"300 K": [0.14, 1.4, 12, null], "600 K": [0.13, 1.3, 12, null], "900 K": [0.31, 1.2, 11, null]}, "b": {"300 K": [null, null, 2.1, null], "600 K": [0.022, 0.22, 1.9, null], "900 K": [0.065, 0.19, 1.6, null]}, "c": {"300 K": [null, 0.37, 3.6, null], "600 K": [0.037, 0.36, 3.6, null], "900 K": [0.12, 0.38, 3.5, null]}}, "undoped_seebeck_coefficient_microvolt_per_K": {"300 K": -402, "600 K": -245, "900 K": -202}, "undoped_seebeck_coefficient_with_scattering_by_density_of_states_microvolt_per_K": {"300 K": -733, "600 K": -438, "900 K": -338}, "undoped_seebeck_coefficient_by_axis_microvolt_per_K": {"a": {"300 K": -729, "600 K": -426, "900 K": -330}, "b": {"300 K": null, "600 K": null, "900 K": null}, "c": {"300 K": null, "600 K": null, "900 K": null}}, "undoped_conductivity_over_relaxation_time_1e18_per_ohm_m_s": {"300 K": 8.4e-06, "600 K": 0.01, "900 K": 0.14}, "undoped_conductivity_over_relaxation_time_by_axis_1e18_per_ohm_m_s": {"a": {"300 K": 1.5e-05, "600 K": 0.018, "900 K": 0.26}, "b": {"300 K": null, "600 K": 0.0043, "900 K": 0.061}, "c": {"300 K": 7.2e-06, "600 K": 0.0083, "900 K": 0.11}}, "undoped_carriers_of_each_sign_per_cm3": {"300 K": 84000000000000.0, "600 K": 1.1e+17, "900 K": 1.8e+18}, "fermi_level_above_the_conduction_band_bottom_eV": {"300 K": [-0.06, 0.01, 0.14, null], "600 K": [-0.17, -0.05, 0.12, null], "900 K": [-0.25, -0.13, 0.08, null]}, "conductivity_mass_in_electron_masses": {"300 K": [0.42, 0.42, 0.47, null], "600 K": [0.45, 0.45, 0.49, null], "900 K": [0.49, 0.49, 0.51, null]}, "seebeck_mass_in_electron_masses": {"300 K": [0.52, 0.53, 0.56, null], "600 K": [0.55, 0.55, 0.58, null], "900 K": [0.58, 0.58, 0.6, null]}, "highest_power_factor_over_relaxation_time_1e10_W_per_m_K2_s": {"300 K": 3.8, "600 K": 11, "900 K": 20}, "doping_at_that_power_factor_per_cm3": {"300 K": 3e+19, "600 K": 1e+20, "900 K": 2e+20}, "seebeck_coefficient_at_that_power_factor_microvolt_per_K": {"300 K": -132, "600 K": -128, "900 K": -135}, "gap_of_these_bands_eV": 0.62}, "ground_state": {"method": "r²SCAN", "program": "dft", "energy_above_hull_meV_per_atom": 0, "magnetic_order": "none"}, "notes_on_the_results": {"notes": ["The undoped crystal's own electrons and holes change the coefficient by 10 μV/K or more up to 10¹⁹ per cm³ at 900 K, and the second set's often at heavier doping and lower temperature too. Those values hang on the gap, and on giving electrons and holes the same relaxation time. r²SCAN usually makes a gap too narrow. HSE06 gives these bands a gap of 1.14 eV.", "The bands have a gap of 0.62 eV, against a gap of 0.62 eV without spin–orbit coupling.", "Within 0.3 eV of their bottom, the conduction bands have minima at the zone-boundary point k = (0, 1, 0) (one valley). Here k is in the reciprocal axes of the conventional cell. Valleys with a barrier of under 15 meV between them count as one. Where two bands cross, the interpolation can make the crossing look like a valley.", "The sums count the calculated bands' states within 1.2 eV of the band edges, with BoltzTraP2's limit on the Fermi function's argument (fd._FD_XMAX) set to 60. For the second set, our script finds the mean squared velocity at each energy in bins of 0.005 meV, on up to eight randomly shifted k-meshes.", "BoltzTraP2 interpolated the bands from 813 k-points that symmetry leaves distinct, and misses further points near the edges by about 1 meV. The crystal's lattice planes lie up to 10.1 Å apart, so each k-point near a band edge was put on a line of 16 across the zone, at right angles to those planes. As a check, the sums were repeated with lines of half as many, and with a Fourier series that is smoother from one line to the next, each time with other random shifts. That changes the given tables of Seebeck coefficients and conductivities by 5% or less, with a coefficient's size taken as at least 86 μV/K and at most 500. Any that it changes by over 5%, or doesn't give, is null, as is an axis's coefficient wherever its conductivity is. So is any mass or power factor that rests on one, or itself changes by over 10%, or whose best doping isn't settled.", "A Seebeck coefficient is also null where the Fermi level would lie over 0.5 eV beyond the gap, which wasn't calculated.", "The remaining notes are on the crystal's structure and ground state.", "At its size, the gap in r²SCAN is typically 20 to 40% too narrow, by our tests, and can be under half the real one."]}, "run_times": {"this_property": ["r²SCAN+SOC single point with band energies, 4 runs (18 atoms, 120 k-points): from 32 s (bands at 48 k-points) to 52 s (bands at 87 k-points) on 16 vCPUs, summing to 3.0 min.", "r²SCAN+SOC single point with band energies, 3 runs (18 atoms, 120 k-points): from 1.8 min to 7.5 min (both of those: bands at 197 k-points) on 16 vCPUs (Intel Xeon), summing to 13 min.", "BoltzTraP2, band interpolation and Boltzmann transport, 3 runs (18 atoms, 20 bands): from 36 s to 69 s (both of those: 813 irreducible k-points) on 4 vCPUs (AMD EPYC), summing to 2.4 min.", "BoltzTraP2, band interpolation and search for valleys (18 atoms, 20 bands, 227 irreducible k-points): 8 s on 4 vCPUs (Intel Xeon).", "Together these used 4.5 vCPU-hours."]}}